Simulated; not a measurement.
{"formula": "MgPd6Ga5", "space_group": "Cmmm", "property": "plasma frequency and Fermi velocity", "method": {"name": "r²SCAN", "program": "The DFT code and BoltzTraP2 26.3.1", "known_error": "In our tests on 28 metals, its plasma frequencies missed the measured ones by 13% in the median and were mostly too high, most of all in the magnets Fe and FeSn, at 1.7 and 2.6 times the measured."}, "notes": ["BoltzTraP2 interpolated the bands from 3702 irreducible k-points. The sums over the Fermi surface are at 300 K, without spin–orbit coupling. The plasma frequency is Drude's, unscreened. All electrons are taken to have one mean free path λ, which isn't calculated. Correlations that make electrons heavier are left out."], "values": {"plasma_frequency_eV": 6.77, "rms_fermi_velocity_1e5_m_per_s": 8.93, "resistivity_times_mean_free_path_1e-16_ohm_m2": 9.84, "lowest_plasma_frequency_eV": 6.59, "highest_plasma_frequency_eV": 7.1, "resistivity_times_mean_free_path_along_best_axis_1e-16_ohm_m2": 9.03, "resistivity_times_mean_free_path_along_worst_axis_1e-16_ohm_m2": 10.5}, "structure": {"cell": {"a": 4.365, "b": 13.12, "c": 6.14}, "sites": [["Mg", "2a", 0, 0, 0], ["Pd", "4l", 0, 0.5, 0.2611], ["Pd", "8n", 0, 0.1733, 0.2524], ["Ga", "2d", 0, 0, 0.5], ["Ga", "4i", 0, 0.3392, 0], ["Ga", "4j", 0, 0.3359, 0.5]], "relaxed_in": "r²SCAN", "starting_structure": "a calculated one from the Alexandria database"}, "ground_state": {"method": "r²SCAN", "program": "dft", "energy_above_hull_meV_per_atom": 56, "magnetic_order": "none"}, "notes_on_the_results": {"notes": ["The plasma frequency is 7.10 eV along a, 6.60 along b and 6.59 along c, with a root mean square of 6.77. On their own k-mesh, these sums have 0.32 states per eV and atom at the Fermi level.", "The resistivity times λ is 9.03 × 10⁻¹⁶ Ω m² along a, 10.1 along c and 10.5 along b, with a harmonic mean of 9.84.", "The remaining notes are on the crystal's structure and ground state.", "The crystal's relaxation began in space group P2/m with 12 atoms in the primitive cell, and ended within 0.03 Å of the higher symmetry of space group Cmmm."]}, "run_times": {"this_property": ["r²SCAN single point with band energies, 13 runs (12 atoms, 270 k-points): from 11 s (bands at 88 k-points) to 32 s (bands at 925 k-points) on 16 vCPUs, summing to 4.2 min.", "BoltzTraP2, band interpolation and Boltzmann transport, 4 runs (12 atoms, 8 bands): from 13 s (88 irreducible k-points) to 18 s (1,296 irreducible k-points) on 4 vCPUs (Intel Xeon), summing to 59 s.", "BoltzTraP2, band interpolation and Boltzmann transport (12 atoms, 8 bands, 3,702 irreducible k-points): 52 s on 32 vCPUs (AMD EPYC).", "Together these used 1.7 vCPU-hours."]}}